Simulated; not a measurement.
{"formula": "Tb2CrN4", "space_group": "P2_1/m", "property": "refractive index and optical absorption", "method": {"name": "r²SCAN by independent particles, moved to HSE06's gap, without excitons, local fields, phonons or spin–orbit coupling", "program": "our DFT code", "known_error": "We have no test with 4f electrons held in the core, and in our tests on 54 other crystals with direct gaps over 1.2 eV, it missed the refractive index measured below the gap by 3% on average."}, "notes": ["The 4f electrons of Tb are held in the core, so every transition from or to them is missing, and the real crystal can absorb light below these onsets.", "The onsets share the error of HSE06's gap. In our tests on eight compounds of Cr, Fe, Co or Ni without moments, HSE06's gap was always wider than the measured one, by 0.5 to 2.3 eV, about as much as it lay above plain r²SCAN's.", "Coordinates of k are in the reciprocal axes of the conventional cell.", "The remaining notes are on the crystal's structure and ground state.", "Tb is calculated as trivalent, with its 4f electrons held in the core, so their moment and levels are left out. Its PAW file is pslibrary's, regenerated with an added f projector that was set by agreement with VASP.", "The gap in r²SCAN is typically 20 to 30% too narrow, by our tests."], "values": {"refractive_index_at_long_wavelengths": 2.74, "electronic_permittivity": 7.5, "refractive_index_at_589_nm": 2.98, "refractive_index_at_589_nm_by_polarisation": {"along b": 2.88, "at 46° from a": 2.98, "at 27° from c": 3.07}, "birefringence_at_long_wavelengths": 0.14, "birefringence_at_589_nm": 0.19, "abbe_number": null, "onset_of_direct_absorption_at_1_per_μm_eV": 2.73, "onset_above_band_gap_eV": 0.52, "onset_of_direct_absorption_at_10_per_μm_eV": 3.06, "direct_absorption_at_589_nm_per_μm": 0, "efficiency_of_an_ideal_solar_cell_0.5_μm_thick_by_direct_absorption_percent": 8.4}, "structure": {"cell": {"a": 5.49, "b": 5.407, "c": 6.649, "beta": 108.25}, "sites": [["Tb", "2e", 0.2021, 0.25, 0.0374], ["Tb", "2e", 0.2748, 0.25, 0.5644], ["Cr", "2e", 0.7588, 0.25, 0.2001], ["N", "2e", 0.5555, 0.25, 0.3526], ["N", "2e", 0.5899, 0.25, 0.9376], ["N", "4f", 0.0305, 0.5049, 0.7412]], "relaxed_in": "r²SCAN", "starting_structure": "a calculated one from the Alexandria database"}, "ground_state": {"method": "r²SCAN", "program": "our DFT code", "energy_above_hull_meV_per_atom": 47, "magnetic_order_without_4f_moments": "none"}, "notes_on_the_results": {"notes": ["Every transition is moved up by 0.74 eV, which makes the least direct gap 2.30 eV, as in HSE06. The band gap in HSE06 is 2.20 eV, and without phonons nothing is absorbed between the two.", "The transition across r²SCAN's least direct gap, at a point near k = (0.15, 0, −0.01), is weak: its Kane energy 2|p|²/m is 0.02 eV, as a mean over polarisations. The first transition at that point whose mean Kane energy is 1 eV or more lies 1.72 eV higher.", "Direct absorption that is under 1 per μm, but can still matter in a thick piece, begins at the least direct gap of 2.30 eV.", "Some polarisation reaches 1 per μm at 2.68 eV, and at 2.92 eV all of them do, a spread of 0.24 eV. The first polarisation lies along b and the last at 34° from a, 90° apart.", "Up to 9 eV, the mean ε₂, smoothed by 0.1 eV, has peaks of 6.4 at 3.4 eV, 7.6 at 4.1 eV, 9.3 at 6.1 eV and 8.7 at 7.1 eV.", "The mean index rises by 0.2597 from 656 to 486 nm, for an Abbe number of 7.6, which doesn't count, since the crystal absorbs at or near those wavelengths.", "Sunlight (AM1.5G) offers 10.6 mA/cm² above the band gap of 2.20 eV, of which a film 500 nm thick on a mirror, with no reflection at its front, absorbs 4.8 by direct transitions. With only the radiative loss of a perfect absorber with that gap, a film's efficiency would be 8.4%."]}, "run_times": {"this_property": ["Our DFT code, HSE06 single point with band energies (14 atoms, 90 k-points, bands at 6 k-points): 6.4 min on 16 vCPUs (Intel Xeon).", "Our DFT code, r²SCAN single point with independent-particle optics (14 atoms, 100 k-points, 128 bands, k·p interpolation between the k-points): 93 s on 4 vCPUs (Intel Xeon).", "Our DFT code, r²SCAN single point with independent-particle optics (14 atoms, 100 k-points, 1 k-point for the optics, 51 empty bands): 32 s on 4 vCPUs (Intel Xeon).", "Together these used 1.9 vCPU-hours."]}}